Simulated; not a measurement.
{"formula": "PrGeBO5", "space_group": "P3_1", "property": "Pockels effect", "method": {"name": "r²SCAN perturbation theory for χ⁽²⁾, the Raman tensors, the Born charges and the vibrations at Γ, in a clamped cell at 0 K and at low optical frequency", "program": "Our DFT code, with our own scripts for combining those by Veithen, Gonze and Ghosez's formula", "known_error": "In our tests on ten bulk crystals with gaps over 1.5 eV in r²SCAN, a main entry was typically 16% from the measured one and 0.6 to 1.3 times it, but three or four times off against films of AlN and GaN, and other entries were rougher."}, "notes": ["r is in Voigt's notation, with x along a and z along c. Symmetry gives the entries that aren't listed, and all change sign in the inverted crystal.", "Each largest value is over all polarisations of the light and directions of the field. The field's sense, which isn't given, is the one that makes r positive, and its parts' signs follow that.", "A field E changes the refractive index n by −n³rE/2.", "The tests that give the known error had no compound of Pr.", "The remaining notes are on the crystal's structure and ground state.", "Pr is calculated as trivalent, with its 4f electrons held in the core, so their moment and levels are left out. Its PAW file is pslibrary's, regenerated with an added f projector that was set by agreement with VASP.", "Pr's filled 4f level can really lie above the anions' bands, and narrow the gap greatly.", "The gap in r²SCAN is usually too narrow, unless a real 4f level lies inside it."], "values": {"largest_r_pm_per_V": 0.76, "largest_n3r_pm_per_V": 4.78, "largest_n3r_over_the_permittivity_along_the_field_pm_per_V": 0.48, "of_the_largest_r": {"light_polarised": "at θ = 60° from z and φ = −7° from x", "field": "at θ = 88° from z and φ = −42° from x", "electrons_part_pm_per_V": 0.42, "ions_part_pm_per_V": 0.33, "clamped_permittivity_along_the_field": 10.0, "vibrations_that_give_most": [{"frequency_cm-1": 168, "part_pm_per_V": 0.17, "kinetic_energy": "61% on O and 30% on Pr"}, {"frequency_cm-1": 113, "part_pm_per_V": 0.17, "kinetic_energy": "56% on Pr and 36% on O"}]}, "r_pm_per_V": {"r22": -0.41, "r51": -0.37, "r33": 0.32, "r11": -0.27, "r41": -0.25, "r13": -0.15}, "electrons_parts_pm_per_V": {"r22": -0.21, "r51": -0.2, "r33": 0.32, "r11": -0.36, "r41": 0.0, "r13": -0.21}, "ions_parts_pm_per_V": {"r22": -0.2, "r51": -0.17, "r33": 0.0, "r11": 0.08, "r41": -0.25, "r13": 0.06}, "refractive_indices_for_light_polarised": {"across c": 1.836, "along c": 1.885}}, "structure": {"cell": {"a": 6.983, "c": 6.802}, "sites": [["Pr", "3a", 0.0021, 0.4156, 0], ["Ge", "3a", 0.4226, 0.0066, 0.1673], ["B", "3a", 0.0163, 0.8996, 0.9697], ["O", "3a", 0.02, 0.0646, 0.1019], ["O", "3a", 0.138, 0.6126, 0.6762], ["O", "3a", 0.1564, 0.3508, 0.3439], ["O", "3a", 0.3259, 0.1411, 0.3278], ["O", "3a", 0.5474, 0.3892, 0.6535]], "relaxed_in": "r²SCAN", "starting_structure": "a calculated one from the Materials Project"}, "ground_state": {"method": "r²SCAN", "program": "our DFT code", "energy_above_hull_meV_per_atom": 0, "magnetic_order_without_4f_moments": "none"}, "notes_on_the_results": {"notes": ["The electrons' response keeps r²SCAN's own gap, which is about 4.8 eV on its k-mesh, though a mesh can miss the band edges. The cell is clamped, as above its acoustic resonances, so the part that a piezoelectric strain adds is left out.", "The product n³r is largest for about the same light and field as r.", "The ratio of n³r to the clamped permittivity along the field is largest for about the same light and field as r."]}, "run_times": {"this_property": ["Our DFT code, r²SCAN DFPT Raman tensors and χ⁽²⁾ with their ground state (24 atoms, 3×3×3 k-mesh, 4×4×4 k-mesh for the field's response in a reduced basis): 34 min on 16 vCPUs (Intel Xeon).", "Our DFT code, r²SCAN DFPT Γ-point phonons, permittivity and Born charges with their ground state (24 atoms, 4×4×4 k-mesh): 21 min on 16 vCPUs (AMD EPYC).", "Together these used 15 vCPU-hours."]}}